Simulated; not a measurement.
{"formula": "RuPt2", "space_group": "I4/mmm", "property": "plasma frequency and Fermi velocity", "method": {"name": "r²SCAN", "program": "The DFT code and BoltzTraP2 26.3.1", "known_error": "In our tests on 28 metals, its plasma frequencies missed the measured ones by 13% in the median and were mostly too high, most of all in the magnets Fe and FeSn, at 1.7 and 2.6 times the measured."}, "notes": ["BoltzTraP2 interpolated the bands from 10425 irreducible k-points. The sums over the Fermi surface are at 300 K, without spin–orbit coupling. The plasma frequency is Drude's, unscreened. All electrons are taken to have one mean free path λ, which isn't calculated. Correlations that make electrons heavier are left out.", "These are the figures of the magnetic order that is given, and can change much with that order.", "The remaining notes are on the crystal's structure and ground state.", "The magnetic orders were compared without spin–orbit coupling, which is strong on Ru, and can change which is lowest."], "caution": "The crystal's structure or ground state is in some doubt; see the notes after the results.", "values": {"plasma_frequency_eV": 6.68, "rms_fermi_velocity_1e5_m_per_s": 4.5, "resistivity_times_mean_free_path_1e-16_ohm_m2": 5.49, "lowest_plasma_frequency_eV": 5.21, "highest_plasma_frequency_eV": 7.31, "resistivity_times_mean_free_path_along_best_axis_1e-16_ohm_m2": 4.59, "resistivity_times_mean_free_path_along_worst_axis_1e-16_ohm_m2": 9.1}, "structure": {"cell": {"a": 2.734, "c": 11.803}, "sites": [["Ru", "2a", 0, 0, 0], ["Pt", "4e", 0, 0, 0.3398]], "relaxed_in": "r²SCAN", "starting_structure": "a calculated one from the Alexandria database"}, "ground_state": {"method": "r²SCAN", "program": "dft", "energy_above_hull_meV_per_atom": 28, "magnetic_order": "antiferromagnetic", "kind_of_order_is_decided_in_this_method": false}, "notes_on_the_results": {"notes": ["The plasma frequency is 7.31 eV in the ab plane and 5.21 along c, with a root mean square of 6.68. On their own k-mesh, these sums have 1.24 states per eV and atom at the Fermi level.", "The resistivity times λ is 4.59 × 10⁻¹⁶ Ω m² in the ab plane and 9.10 along c, with a harmonic mean of 5.49.", "The remaining notes are on the crystal's structure and ground state.", "The magnetic order is undecided, since the lowest states are too close to rank with confidence. DFT often gives a metal weak moments that the real one lacks, so this one's may not be real.", "Spin–orbit coupling takes the ground state's largest spin moment from 0.37 to 0.25 μB."]}, "run_times": {"this_property": ["r²SCAN single point with band energies, 34 runs (6 atoms, 2,304 k-points, spin-polarised): from 12 s (bands at 625 k-points) to 44 s (bands at 613 k-points) on 16 vCPUs, summing to 14 min.", "BoltzTraP2, band interpolation and Boltzmann transport, 4 runs (6 atoms): from 12 s (26 bands, 98 irreducible k-points) to 32 s (28 bands, 1,444 irreducible k-points) on 4 vCPUs (AMD EPYC), summing to 79 s.", "BoltzTraP2, band interpolation and Boltzmann transport, 2 runs (6 atoms, 28 bands): 90 s (3,750 irreducible k-points) and 8.8 min (10,425 irreducible k-points) on 32 vCPUs.", "Together these used 9.4 vCPU-hours."]}}